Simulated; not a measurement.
{"material": "amorphous Zr₀.₉Si₀.₁O₁.₇₁N₀.₁₉ on monolayer WS₂", "family": "amorphous insulators on monolayer channels", "design": {"channel": "WS2", "host": "Zr", "guest": "Si", "share": 0.1, "nitrogen": 0.1}, "what": "one periodic stack of amorphous Zr₀.₉Si₀.₁O₁.₇₁N₀.₁₉ and monolayer WS₂, with two interfaces", "formula": "W12Zr35H8N8O70S24Si4", "method": "A stack is periodic, with one perfect trigonal prismatic sheet of 12 formula units between the two faces of a film of the insulator. The film was melted and quenched alone by the learned potential PET-MAD, with every mass set to 25 u, and four hydrogens on each face, which extra anions balance (two H₂O in an oxide). Restraints kept it within 21 Å, the anions apart, and each hydrogen on an anion near its face. That potential, with D3's dispersion, laid the sheet on the film and set the stack's height. Then r²SCAN+rVV10 relaxed its atoms for up to about eight steps at Γ, and r²SCAN at one other k-point lined up the sheet and the film's middle by the potentials at their atoms. The insulator's edges are medians over 6 cells of the glass alone, which PET-MAD quenched and r²SCAN relaxed. They are from PBE0 with 1/ε∞ of exact exchange, in one snapshot of PET-MAD's zero-point and 300 K vibrations. The sheet is cut from the 2H crystal, as r²SCAN+rVV10 relaxes that. Its edges are the free sheet's in HSE06, each moved as spin–orbit coupling moves r²SCAN's. The code is our DFT code, but for the crystal, the spin–orbit shifts and the glass's ε∞, which are VASP's.", "check_against_measurements": {"summary": "This method failed its check, against 20 barriers for holes by photoemission on MoS₂ and WS₂ of one or more layers. A change of insulator was 1.31 eV off (root mean square), where 0.5 was allowed and predicting no change gives 1.28. The values were 1.0 eV off, and the worst, one each of TiO₂ and ZnO, 2.5 eV. Three changes of channel on silica were 0.95 eV off, against 0.57. Six conduction edges by internal photoemission were from 0.4 eV too low to 1.4 eV too high. These figures are from before hydrogen was tethered to the anions in the melt. The channel's gap, which the barrier for electrons subtracts, is unchecked, as are the density, the permittivity and the bonds.", "properties": {}}, "caveats": ["The barriers rest on the dipoles of the film's faces, which the potential and the assumed amount of hydrogen set, and the standard errors leave that out. The potential feels no long-range field, and nothing keeps a film unpolarised. So a stack's barriers are for the film's middle, between faces whose own can differ by 2 eV. An insulator that is grown on a sheet may meet it quite differently, and its screening of the sheet's gap isn't included.", "A stack has a gap if r²SCAN gives it over 0.3 eV at its one k-point. The others are averaged in, and the mean is unsound if they are the majority.", "By our own rule, a cell is partly crystallised if its cations' strongest Bragg peak is over half a perfect crystal's. Glassy ones have 0.15 to 0.4 of it, and some lie between.", "The hybrid's gaps of these glasses can miss those of real films by about 2 eV either way. Silica's is 9.9 eV against a measured 8.9 (Afanas'ev and Stesmans, 2000).", "The quick quench leaves defects in some films, such as molecules of water, or silicon with under four anions."], "against_photoemission": "This very pair wasn't compared. In the check's ZrO₂ on monolayer WS₂, the barrier for holes is 0.57 eV below one group's measured value. Nitrogen moves the valence edge, and this design may miss by another amount.", "this_stack": {"electron_barrier_ev": 1.814, "hole_barrier_ev": 1.246, "r2scan_gap_at_one_k_point_ev": 2.284}, "mean_of_all_stacks": {"electron_barrier_ev": 1.427, "hole_barrier_ev": 1.63, "percent_with_a_gap": 100.0}, "partly_crystallised": false, "strongest_bragg_peak_of_the_cations": 0.296, "closest_pair_across_without_hydrogen": {"atoms": "S–O", "angstrom": 3.0}, "hydrogens_on_no_anion": 0, "oxygens_with_two_or_more_hydrogens": 0, "silicons_with_under_four_anions": 0, "quench_ps": 14.4, "structure_from_learned_potential": {"lattice_angstrom": [[10.97, 0.0, 0.0], [-5.485, 9.5, 0.0], [0.0, 0.0, 22.82]], "sites_fractional": [["W", 0.1536, 0.6575, 0.0678], ["S", 0.8198, 0.3231, 0.9991], ["S", 0.8229, 0.3248, 0.136], ["W", 0.3203, 0.9897, 0.069], ["S", 0.987, 0.6563, 0.999], ["S", 0.9864, 0.6572, 0.136], ["W", 0.1555, 0.1564, 0.0658], ["S", 0.82, 0.8214, 0.998], ["S", 0.8211, 0.8245, 0.1354], ["W", 0.3201, 0.4903, 0.0679], ["S", 0.9878, 0.1569, 0.997], ["S", 0.9875, 0.1551, 0.1316], ["W", 0.487, 0.8247, 0.0689], ["S", 0.1554, 0.4923, 0.9988], ["S", 0.1526, 0.489, 0.1355], ["W", 0.4868, 0.3228, 0.0684], ["S", 0.1568, 0.9897, 0.9982], ["S", 0.1526, 0.9911, 0.136], ["W", 0.6539, 0.6578, 0.0676], ["S", 0.3232, 0.3258, 0.9988], ["S", 0.3191, 0.3228, 0.136], ["W", 0.8199, 0.9885, 0.0658], ["S", 0.4857, 0.6592, 0.0009], ["S", 0.4874, 0.657, 0.1367], ["W", 0.6555, 0.1566, 0.0687], ["S", 0.3209, 0.8247, 0.0002], ["S", 0.3199, 0.8232, 0.1375], ["W", 0.8211, 0.4902, 0.0674], ["S", 0.4882, 0.155, 0.0018], ["S", 0.4883, 0.1578, 0.1374], ["W", 0.9876, 0.8238, 0.067], ["S", 0.652, 0.4895, 0.9999], ["S", 0.6545, 0.4911, 0.136], ["W", 0.9875, 0.324, 0.0661], ["S", 0.6517, 0.989, 0.999], ["S", 0.6569, 0.9906, 0.1365], ["O", 0.3186, 0.2151, 0.4115], ["Si", 0.8829, 0.5459, 0.8359], ["N", 0.216, 0.1157, 0.6396], ["O", 0.4342, 0.4878, 0.5665], ["Zr", 0.0052, 0.7914, 0.4612], ["Zr", 0.1581, 0.7047, 0.3388], ["Zr", 0.0949, 0.1784, 0.6976], ["Zr", 0.1638, 0.7698, 0.6887], ["O", 0.831, 0.1041, 0.5325], ["N", 0.311, 0.6661, 0.5077], ["O", 0.4379, 0.9817, 0.462], ["O", 0.6034, 0.8793, 0.4327], ["O", 0.5731, 0.6399, 0.3636], ["Zr", 0.2766, 0.1298, 0.8392], ["O", 0.3982, 0.4683, 0.4373], ["Zr", 0.8318, 0.2354, 0.4643], ["O", 0.7617, 0.4325, 0.8802], ["O", 0.3765, 0.7788, 0.3593], ["Zr", 0.2327, 0.0619, 0.3432], ["Zr", 0.9105, 0.2291, 0.6039], ["O", 0.1026, 0.19, 0.3486], ["O", 0.0573, 0.3286, 0.4659], ["N", 0.2854, 0.1824, 0.7505], ["O", 0.1344, 0.7286, 0.4245], ["Zr", 0.7704, 0.6833, 0.3457], ["Zr", 0.1016, 0.171, 0.4423], ["O", 0.7555, 0.4176, 0.6506], ["O", 0.4512, 0.6234, 0.7817], ["N", 0.8745, 0.4608, 0.7721], ["O", 0.8127, 0.7821, 0.7007], ["N", 0.221, 0.6483, 0.7496], ["O", 0.6391, 0.1423, 0.7375], ["O", 0.7023, 0.1662, 0.6228], ["Zr", 0.7682, 0.0586, 0.769], ["Zr", 0.035, 0.439, 0.7369], ["N", 0.0885, 0.8167, 0.7603], ["O", 0.3442, 0.7919, 0.6257], ["Zr", 0.4883, 0.1854, 0.4485], ["O", 0.8898, 0.4383, 0.4395], ["Zr", 0.0657, 0.9608, 0.5783], ["Zr", 0.6845, 0.3426, 0.7294], ["Zr", 0.2821, 0.2822, 0.5774], ["O", 0.8774, 0.0781, 0.4222], ["O", 0.9019, 0.8699, 0.5186], ["O", 0.3159, 0.9792, 0.8443], ["O", 0.3669, 0.7516, 0.8681], ["Si", 0.3878, 0.6858, 0.7299], ["O", 0.6853, 0.7805, 0.5999], ["O", 0.7077, 0.9584, 0.6834], ["O", 0.1832, 0.8792, 0.3048], ["O", 0.9301, 0.011, 0.6301], ["O", 0.4902, 0.2623, 0.6692], ["O", 0.7176, 0.4952, 0.5523], ["O", 0.362, 0.3626, 0.8438], ["O", 0.0402, 0.6249, 0.8633], ["O", 0.6603, 0.2258, 0.5076], ["O", 0.804, 0.6814, 0.4311], ["O", 0.1373, 0.5584, 0.2725], ["O", 0.5833, 0.4296, 0.7758], ["O", 0.9553, 0.0418, 0.7517], ["O", 0.6574, 0.4719, 0.3176], ["O", 0.6037, 0.3958, 0.424], ["Zr", 0.9156, 0.8391, 0.7784], ["O", 0.3248, 0.4479, 0.3085], ["O", 0.9296, 0.2415, 0.6956], ["O", 0.4193, 0.0786, 0.3633], ["O", 0.4476, 0.0581, 0.5895], ["O", 0.7446, 0.8754, 0.8087], ["O", 0.9076, 0.317, 0.3399], ["O", 0.4552, 0.2811, 0.5262], ["O", 0.6289, 0.0031, 0.8444], ["O", 0.1276, 0.3042, 0.6196], ["Zr", 0.5786, 0.5016, 0.4965], ["O", 0.5752, 0.6858, 0.4976], ["O", 0.3589, 0.2322, 0.2888], ["Zr", 0.8695, 0.0609, 0.3291], ["Zr", 0.1025, 0.5426, 0.4743], ["Zr", 0.4516, 0.678, 0.5844], ["O", 0.0088, 0.6419, 0.5195], ["Zr", 0.4573, 0.4145, 0.3557], ["Si", 0.337, 0.1287, 0.6894], ["Zr", 0.6099, 0.2727, 0.5851], ["O", 0.027, 0.7729, 0.6254], ["O", 0.0599, 0.0056, 0.8536], ["Zr", 0.53, 0.9864, 0.6589], ["Zr", 0.7929, 0.4059, 0.3623], ["O", 0.8175, 0.6527, 0.8278], ["Zr", 0.3517, 0.8813, 0.5354], ["O", 0.9193, 0.2453, 0.8102], ["O", 0.6761, 0.014, 0.3115], ["N", 0.144, 0.1421, 0.5249], ["O", 0.585, 0.6329, 0.8895], ["O", 0.1865, 0.3684, 0.742], ["Zr", 0.5348, 0.9753, 0.3725], ["Zr", 0.4269, 0.6648, 0.4257], ["O", 0.4768, 0.246, 0.8845], ["Zr", 0.1244, 0.3853, 0.3214], ["Zr", 0.6, 0.4688, 0.866], ["Zr", 0.9156, 0.5638, 0.5961], ["Zr", 0.3844, 0.4114, 0.7623], ["Si", 0.7802, 0.8735, 0.6548], ["O", 0.0805, 0.9689, 0.4106], ["O", 0.1828, 0.5339, 0.3899], ["Zr", 0.2177, 0.7699, 0.8256], ["O", 0.8592, 0.8791, 0.3127], ["O", 0.0397, 0.5481, 0.6616], ["O", 0.5568, 0.8923, 0.559], ["O", 0.179, 0.9074, 0.5244], ["O", 0.4832, 0.854, 0.7369], ["Zr", 0.5509, 0.7718, 0.8483], ["Zr", 0.7224, 0.8955, 0.5081], ["O", 0.6716, 0.1921, 0.4012], ["O", 0.9307, 0.6123, 0.339], ["O", 0.9379, 0.3925, 0.5561], ["O", 0.4096, 0.6082, 0.6728], ["N", 0.9856, 0.213, 0.2565], ["O", 0.3451, 0.9856, 0.6965], ["H", 0.034, 0.1767, 0.2295], ["H", 0.1408, 0.5641, 0.2302], ["H", 0.9202, 0.2306, 0.2308], ["H", 0.3249, 0.2741, 0.2608], ["H", 0.5223, 0.1974, 0.9001], ["H", 0.5519, 0.0218, 0.8409], ["H", 0.0064, 0.0491, 0.866], ["H", 0.8803, 0.2738, 0.8417]]}, "structure_after_r2scan": {"lattice_angstrom": [[10.97, 0.0, 0.0], [-5.485, 9.5, 0.0], [0.0, 0.0, 22.82]], "sites_fractional": [["W", 0.0993, 0.6038, 0.0705], ["S", 0.7657, 0.2701, 0.0012], ["S", 0.7662, 0.2697, 0.139], ["W", 0.2661, 0.9364, 0.0711], ["S", 0.9331, 0.6042, 0.0021], ["S", 0.9324, 0.6026, 0.1398], ["W", 0.0994, 0.1026, 0.0699], ["S", 0.7678, 0.7698, 0.0022], ["S", 0.7658, 0.7703, 0.1398], ["W", 0.2661, 0.4366, 0.0703], ["S", 0.9325, 0.1027, 0.0009], ["S", 0.9317, 0.1017, 0.1377], ["W", 0.4319, 0.7694, 0.0706], ["S", 0.0996, 0.4374, 0.0013], ["S", 0.0992, 0.4366, 0.1386], ["W", 0.433, 0.2698, 0.0701], ["S", 0.0995, 0.9353, 0.0018], ["S", 0.0999, 0.9376, 0.1399], ["W", 0.5993, 0.6042, 0.0708], ["S", 0.2663, 0.2696, 0.0011], ["S", 0.2661, 0.2695, 0.1388], ["W", 0.7656, 0.9357, 0.07], ["S", 0.4318, 0.6032, 0.0021], ["S", 0.432, 0.6029, 0.1396], ["W", 0.5996, 0.1029, 0.0702], ["S", 0.2655, 0.7701, 0.0019], ["S", 0.2659, 0.7697, 0.1398], ["W", 0.7665, 0.4369, 0.0703], ["S", 0.432, 0.1017, 0.0021], ["S", 0.4338, 0.1039, 0.1394], ["W", 0.9332, 0.7701, 0.0713], ["S", 0.6, 0.439, 0.0018], ["S", 0.5993, 0.4365, 0.1391], ["W", 0.9323, 0.2696, 0.0698], ["S", 0.5985, 0.9349, 0.0011], ["S", 0.5995, 0.9363, 0.1391], ["O", 0.3444, 0.2303, 0.4062], ["Si", 0.8993, 0.567, 0.836], ["N", 0.2388, 0.1357, 0.6354], ["O", 0.4677, 0.51, 0.5693], ["Zr", 0.012, 0.7894, 0.4599], ["Zr", 0.1708, 0.7174, 0.3405], ["Zr", 0.1167, 0.1996, 0.6945], ["Zr", 0.1857, 0.7914, 0.6875], ["O", 0.864, 0.1255, 0.5245], ["N", 0.3225, 0.6748, 0.5131], ["O", 0.4444, 0.9945, 0.4606], ["O", 0.5923, 0.8803, 0.4313], ["O", 0.5789, 0.6487, 0.3619], ["Zr", 0.298, 0.1581, 0.8348], ["O", 0.4253, 0.4809, 0.4405], ["Zr", 0.8405, 0.2437, 0.4537], ["O", 0.7758, 0.457, 0.8809], ["O", 0.3836, 0.7854, 0.3515], ["Zr", 0.2395, 0.0715, 0.3415], ["Zr", 0.9324, 0.2435, 0.5995], ["O", 0.0947, 0.1721, 0.3578], ["O", 0.0637, 0.3232, 0.4476], ["N", 0.3069, 0.2079, 0.7455], ["O", 0.1507, 0.7377, 0.4268], ["Zr", 0.7772, 0.6948, 0.3468], ["Zr", 0.0588, 0.1215, 0.4489], ["O", 0.7801, 0.4283, 0.649], ["O", 0.4711, 0.6471, 0.7834], ["N", 0.8936, 0.4799, 0.7729], ["O", 0.835, 0.8036, 0.6976], ["N", 0.242, 0.6718, 0.7502], ["O", 0.6615, 0.1621, 0.7337], ["O", 0.7249, 0.1797, 0.6171], ["Zr", 0.7886, 0.0773, 0.7656], ["Zr", 0.0557, 0.4578, 0.7363], ["N", 0.1079, 0.8377, 0.7588], ["O", 0.3689, 0.8114, 0.6266], ["Zr", 0.4989, 0.1973, 0.4456], ["O", 0.9052, 0.4526, 0.4378], ["Zr", 0.0894, 0.9844, 0.5746], ["Zr", 0.7053, 0.3626, 0.728], ["Zr", 0.3088, 0.3053, 0.5747], ["O", 0.8496, 0.0578, 0.419], ["O", 0.9361, 0.92, 0.5057], ["O", 0.3352, 0.0061, 0.8416], ["O", 0.3903, 0.7838, 0.8657], ["Si", 0.4092, 0.7092, 0.7307], ["O", 0.7137, 0.8039, 0.5948], ["O", 0.7277, 0.976, 0.6801], ["O", 0.1839, 0.8836, 0.304], ["O", 0.9527, 0.0343, 0.627], ["O", 0.5147, 0.2795, 0.6655], ["O", 0.741, 0.51, 0.5515], ["O", 0.3854, 0.3896, 0.8379], ["O", 0.0559, 0.6513, 0.8647], ["O", 0.6818, 0.2385, 0.5043], ["O", 0.8028, 0.6938, 0.4359], ["O", 0.1157, 0.5378, 0.2901], ["O", 0.6036, 0.4525, 0.7714], ["O", 0.9753, 0.0624, 0.7485], ["O", 0.6686, 0.484, 0.3154], ["O", 0.6272, 0.4108, 0.421], ["Zr", 0.9341, 0.8592, 0.776], ["O", 0.3184, 0.4472, 0.3207], ["O", 0.9521, 0.2633, 0.6919], ["O", 0.421, 0.0776, 0.3591], ["O", 0.466, 0.0734, 0.587], ["O", 0.7622, 0.894, 0.805], ["O", 0.9006, 0.2988, 0.3513], ["O", 0.48, 0.3005, 0.5236], ["O", 0.6556, 0.029, 0.8433], ["O", 0.1518, 0.3248, 0.6168], ["Zr", 0.6054, 0.524, 0.4944], ["O", 0.5883, 0.7019, 0.4973], ["O", 0.3588, 0.2433, 0.2857], ["Zr", 0.8691, 0.0679, 0.3244], ["Zr", 0.1156, 0.5507, 0.4796], ["Zr", 0.4726, 0.6952, 0.5838], ["O", 0.0211, 0.6545, 0.52], ["Zr", 0.4666, 0.4197, 0.356], ["Si", 0.3594, 0.1499, 0.6859], ["Zr", 0.6327, 0.289, 0.581], ["O", 0.0461, 0.7924, 0.6243], ["O", 0.0824, 0.0344, 0.8507], ["Zr", 0.5514, 0.0072, 0.6574], ["Zr", 0.7973, 0.4186, 0.3626], ["O", 0.8328, 0.673, 0.8255], ["Zr", 0.3672, 0.8949, 0.5345], ["O", 0.942, 0.2648, 0.8072], ["O", 0.6766, 0.0185, 0.3069], ["N", 0.1722, 0.1656, 0.5223], ["O", 0.6012, 0.6557, 0.8915], ["O", 0.2059, 0.3881, 0.7403], ["Zr", 0.5358, 0.9804, 0.3688], ["Zr", 0.4347, 0.6677, 0.4235], ["O", 0.4949, 0.2703, 0.8833], ["Zr", 0.1241, 0.3775, 0.3482], ["Zr", 0.6156, 0.4937, 0.8622], ["Zr", 0.9367, 0.5824, 0.5979], ["Zr", 0.4085, 0.4412, 0.7552], ["Si", 0.8029, 0.8947, 0.6509], ["O", 0.0981, 0.9673, 0.4104], ["O", 0.2133, 0.5584, 0.4003], ["Zr", 0.2335, 0.7945, 0.8255], ["O", 0.8645, 0.8869, 0.3124], ["O", 0.0629, 0.5705, 0.6621], ["O", 0.5748, 0.9101, 0.5559], ["O", 0.1903, 0.9158, 0.523], ["O", 0.5075, 0.8773, 0.7363], ["Zr", 0.572, 0.7971, 0.8486], ["Zr", 0.7285, 0.9119, 0.5011], ["O", 0.6694, 0.2011, 0.3974], ["O", 0.9353, 0.6303, 0.3472], ["O", 0.9754, 0.4161, 0.5542], ["O", 0.431, 0.6246, 0.6755], ["N", 0.0145, 0.2378, 0.2641], ["O", 0.3659, 0.0064, 0.6952], ["H", 0.0789, 0.2179, 0.2388], ["H", 0.1195, 0.5265, 0.2483], ["H", 0.9674, 0.2751, 0.2368], ["H", 0.3197, 0.2879, 0.2618], ["H", 0.543, 0.222, 0.8963], ["H", 0.5784, 0.0479, 0.8413], ["H", 0.0295, 0.0816, 0.8585], ["H", 0.9017, 0.2929, 0.8384]]}, "definitions": "The barrier for holes is the channel's valence edge less the insulator's, and that for electrons is the insulator's conduction edge less the channel's. By our own rule, the glass's valence edge passes over one filled level for every 20 anions, which in oxides usually puts it 0.2 to 0.7 eV under the highest, and with nitrogen can put it further. Its conduction edge passes over up to as many empty levels that are spread over fewer than ten atoms.", "run_times": ["r²SCAN and HSE06 on the channel in our DFT code, 2 runs (3 to 12 atoms): 22 to 28 s each on 16 vCPUs (AMD EPYC, Intel Xeon).", "melt, quench and vibrations of the glass with PET-MAD, 6 runs (102 atoms): 2,022 to 2,582 s each on 4 vCPUs (AMD EPYC).", "r²SCAN relaxation of the glass in our DFT code, 6 runs (102 atoms): 144 to 319 s each on 16 vCPUs (AMD EPYC, Intel Xeon).", "levels of the glass in our DFT code, once with HSE06 and twice with dielectric-dependent PBE0, 6 runs (102 atoms): 202 to 369 s each on 16 vCPUs (AMD EPYC).", "melt and quench of the film with PET-MAD, 16 runs (125 atoms): 2,022 to 3,255 s each on 4 vCPUs (AMD EPYC).", "relaxation of the sheet on the film with PET-MAD and D3, 16 runs (161 atoms): 455 to 691 s each on 4 vCPUs (AMD EPYC).", "r²SCAN+rVV10 relaxation of the stack in our DFT code, 16 runs (161 atoms): 67 to 342 s each on 16 vCPUs (AMD EPYC, Intel Xeon)."]}